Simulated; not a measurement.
{"formula": "SrCu2Al2", "space_group": "I4/mmm", "property": "Bader charges", "method": {"name": "r²SCAN, with Bader's analysis of the density", "program": "our DFT code", "known_error": "In our tests on over 100 crystals, our DFT code's and VASP's mean charges of an element differed by 0.01 e in the median, and by about 0.3 e at most, in perchlorates, where our DFT code's match a calculation with all the electrons."}, "notes": ["A Bader charge is not an oxidation state: in a salt it's usually smaller, and in an alloy it also counts how the atoms share the space.", "Our own script averages the atoms' charges, and gives any maximum of the density on a bond between two like atoms of a non-metal or metalloid to those atoms.", "Electrons between the atoms, as in an electride, count as an atom's unless the density has a maximum there."], "caution": "The crystal's structure or ground state is in some doubt; see the notes after the results.", "structure": {"cell": {"a": 4.178, "c": 10.954}, "sites": [["Sr", "2a", 0, 0, 0], ["Cu", "4e", 0, 0, 0.3774], ["Al", "4d", 0, 0.5, 0.25]], "relaxed_in": "r²SCAN", "starting_structure": "a calculated one from the Open Quantum Materials Database"}, "values": {"mean_charges_e": {"Sr": 1.35, "Cu": -1.66, "Al": 0.98}, "mean_basin_volumes_Å3": {"Sr": 18.5, "Cu": 25.3, "Al": 13.3}}, "ground_state": {"method": "r²SCAN", "program": "our DFT code", "energy_above_hull_meV_per_atom": 69, "magnetic_order": "none"}, "notes_on_the_results": {"notes": ["The remaining notes are on the crystal's structure and ground state.", "Learned potentials relaxed some other structures of this formula and put them higher, and DFT didn't calculate them, so one may still be lower."]}, "run_times": {"this_property": ["Our DFT code, r²SCAN single point with Bader charges (5 atoms, 864 k-points): 14 s on 4 vCPUs (AMD EPYC)."]}}